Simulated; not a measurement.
{"step": "HI* → H* + I*", "face": "RhAl(110)", "about": "Part of a network of reactions for the thermal atomic layer deposition of RhAl on itself. The slab was cut from the crystal at rev-vdW-DF2's lattice (a = 2.990 Å), and is 6.4 Å thick, with its lowest 50% of atoms held and Al and Rh outermost. In rev-vdW-DF2 it had the lowest surface energy of 8 endings of 5 low-index faces that aren't polar, each in its smallest cell, at chemical potentials midway between those of the film's equilibria with its two neighbouring solids. In rev-vdW-DF2's tests of this slab with Cl, CO and an adatom, a finer k-mesh than the energies' moved an energy of adsorption by up to 0.04 eV (2.3%), a wider cell (where the site was the same) by 0.009 eV (0.5%), and more held layers by 0.06 eV (3.7%), where the percentages are of those energies' mean size.", "method": "Plane-wave PAW DFT in our DFT code. rev-vdW-DF2 made the structures and vibrations, from starts that learned potentials proposed, and r²SCAN+rVV10, optB88-vdW and RPBE are single points on those structures. optB88-vdW is close kin to rev-vdW-DF2, so their agreement shows little, and RPBE has no dispersion, so it binds large fragments too weakly. A star marks what is adsorbed. Each fragment is alone in its cell on a clean face, where a film that grows is crowded and rough. Energies are electronic, with no zero-point energy unless they say so. The slab is Al32Rh32, with its lowest 32 atoms held, in a cell of 1.01 nm² by 22.5 Å, with a dipole correction. Its k-mesh is 2×2 shifted for structures and 3×3 for energies, which are extrapolated from a Gaussian smearing of 0.2 eV. Each energy had a search for lower electronic states. rev-vdW-DF2's also tested for a magnet, and the other methods have spin only where it found one. Wavenumbers are with the slab held still, so by the reduced mass the stretch of a bond to one of its atoms is too low, by up to about half where that atom is much the lighter. Reactants and products are each at their lowest found, and apart, from runs that aren't among those timed here. Free molecules and solids were relaxed in rev-vdW-DF2 too, in cells and meshes of their own, and each method has one cutoff for them and the slab. Atoms count as bonded within 1.22 times the sum of their covalent radii plus 0.1 Å, and hollows of different stacking aren't told apart.", "search": "The learned potential PET-MAD began 18 scans and 40 guesses with the bonds half made, and refined the lowest, which it also tried at 24 other places. Another learned potential climbed from 32 copies of the lowest tops. DFT tried 4 of the lowest paths, and a lower one may exist. Moves between sites and conformers are taken to be faster than the step. One calculator jumped between all these structures, which is the likely cause of any warning on its trajectory's energy.", "known_errors": ["Against 15 barriers of small molecules on Ru, Rh, Ir and NiAl, derived from measurements (three are those of functionals that match molecular beams, one of them RPBE), the mean absolute error was 0.41 eV (46% of the mean size) in rev-vdW-DF2, 0.50 (55%) in r²SCAN+rVV10, 0.35 (39%) in optB88-vdW and 0.16 (18%) in RPBE. On average rev-vdW-DF2 put the 7 from the gas 0.56 eV (77%) too low, the 5 splittings on the surface 0.29 eV (31%) too low and the 3 recombinations 0.28 eV (22%) too high. In rev-vdW-DF2, 29 differences between them of over 0.2 eV (0.87 on average) were 58% off, and 86% had the right sign. So rev-vdW-DF2 missed our pass mark (0.2 eV and 25%, with differences under 50% off and 85% right in sign). RPBE met it. Trends between faces are barely tested. No measured case had a halogen, a precursor or a large ligand, or was on Mo or a silicide.", "A random 162 steps were searched again on PET-MAD alone, about three times as hard and from another seed. In rev-vdW-DF2 its top was over 0.1 eV lower (about 14% of a typical barrier) in 24, and that much higher in 11. Only 10 of the lower ones were converged saddles that lead to the products, and those were at most 0.5 eV lower.", "As a test of the program alone, VASP made r²SCAN+rVV10 single points on the same structures for 1099 steps of smaller fragments without spin. Its barriers differed from our DFT code's by a mean 0.004 eV (0.6% of their mean size), and by at most 0.03."], "outcome": "The top is a saddle that was converged on DFT's forces, with a negative curvature along its mode. DFT relaxations from its two sides gave the structures before and after it. Those could stop at 0.05 eV/Å, so either may be a shelf and no true minimum. The saddle's mode hardly changes the reacting I–H distance, so it's mainly another motion, such as a turn, a slide or an approach to the slab.", "top_above_the_reactants_eV": {"rev-vdW-DF2": 0.01, "r²SCAN+rVV10": 0.01, "optB88-vdW": 0.01, "RPBE": 0.03, "range": "0.02 eV, of values near zero (0.00 eV without RPBE)"}, "top_above_the_free_molecule_eV": {"rev-vdW-DF2": -0.64, "r²SCAN+rVV10": -0.75, "optB88-vdW": -0.62, "RPBE": -0.11, "range": "0.64 eV, 121% of their mean size (0.13 eV without RPBE)", "signs": "agree"}, "reaction_energy_eV": {"rev-vdW-DF2": -1.85, "r²SCAN+rVV10": -2.03, "optB88-vdW": -1.78, "RPBE": -1.73, "range": "0.30 eV, 16% of their mean size (0.25 eV without RPBE)", "signs": "agree"}, "rates": {"about": "By transition-state theory, at kT/h over the highest in free energy of the top and the two sides, with no tunnelling, diffusion or count of equivalent paths. Where two fragments meet, a constant is per site, and is to be multiplied by both coverages. The adsorbate's atoms vibrate harmonically on a rigid slab, with imaginary modes and those under 50 cm⁻¹ raised to that, which understates the entropy of what is loosely bound.", "°C": [200, 300, 400], "forward": {"rev-vdW-DF2_zero_point_change_to_the_top_eV": -0.01, "rev-vdW-DF2_prefactor_over_the_top_at_300_°C_per_s": "1.5e+12", "log10_rate_constant_per_s": {"rev-vdW-DF2": [12.2, 12.2, 12.2], "r²SCAN+rVV10": [12.2, 12.2, 12.2], "optB88-vdW": [12.1, 12.2, 12.2], "RPBE": [12.0, 12.0, 12.0], "range": [0.2, 0.2, 0.2], "range_without_RPBE": [0.1, 0.0, 0.0]}}, "backward": {"rev-vdW-DF2_zero_point_change_to_the_top_eV": 0.0, "rev-vdW-DF2_prefactor_over_the_top_at_300_°C_per_s": "6.4e+12", "log10_rate_constant_per_s": {"rev-vdW-DF2": [-7.0, -3.5, -1.0], "r²SCAN+rVV10": [-8.9, -5.0, -2.3], "optB88-vdW": [-6.4, -3.0, -0.6], "RPBE": [-6.0, -2.6, -0.3], "range": [2.9, 2.4, 2.0], "range_without_RPBE": [2.5, 2.0, 1.7]}}, "from_the_gas": {"about": "Of an ideal gas that is trapped at every collision, and then either leaves or takes this step, on 15 sites a nm².", "collisions_per_site_and_s_at_10_Pa": [7100.0, 6500.0, 6000.0], "log10_chance_per_collision": {"rev-vdW-DF2": [0.0, 0.0, 0.0], "r²SCAN+rVV10": [0.0, 0.0, 0.0], "optB88-vdW": [0.0, 0.0, 0.0], "RPBE": [-1.8, -1.9, -1.9], "range": [1.8, 1.9, 1.9], "range_without_RPBE": [0.0, 0.0, 0.0]}}}, "in_rev-vdW-DF2": {"apart": {"HI*": "I to 1 Rh", "H*": "H to 1 Al and 2 Rh", "I*": "I to 1 Al and 2 Rh"}, "along_the_path": {"before": {"eV_against_the_top_on_the_structures_mesh": -0.01, "parting_I1–H2_Å": 1.65, "bonded": "I to 1 Rh"}, "top": {"eV_against_the_top_on_the_structures_mesh": 0.0, "parting_I1–H2_Å": 1.66, "bonded": "I to 1 Rh"}, "after": {"eV_against_the_top_on_the_structures_mesh": -1.75, "parting_I1–H2_Å": 5.1, "bonded": "I to 1 Al and 2 Rh; H to 1 Rh"}}, "at_the_top": {"bonds_to_the_slab_Å": {"I1–Rh(s)": [2.72]}, "own_bonds_Å": {"I1–H2": 1.66}, "bader_charge_e": 0.12, "bader_charges_e": {"I1": 0.17, "H2": -0.05}, "work_function_eV": {"clean": 5.05, "with_it": 4.5}, "d_band_centre_of_the_bonded_atoms_when_clean_eV": -1.61, "largest_move_of_a_slab_atom_Å": 0.11, "wavenumbers_cm-1": "26i 35 92 190 281 1942", "structure_Å": "I1 0.00 0.00 2.63; H2 -0.95 -1.36 2.68; Rh(s) 0.17 0.20 -0.07"}}, "notes": ["No barrier was sought between the gas and its adsorbed state."], "run_times": ["a search for a fragment's poses with the learned potential PET-MAD (66 atoms): 159 s on 16 vCPUs (Intel Xeon).", "a search for a step's saddles with the learned potential PET-MAD (66 atoms): 495 s on 16 vCPUs (AMD EPYC).", "rev-vdW-DF2 search for a saddle and its ends in our DFT code, with the learned potential PET-MAD choosing the steps, 2 runs (66 atoms): 254 to 868 s each on 16 vCPUs (AMD EPYC, Intel Xeon).", "rev-vdW-DF2 relaxation of a slab in our DFT code (64 atoms): 21 s on 16 vCPUs (AMD EPYC).", "rev-vdW-DF2 single point on a slab in our DFT code, with a search for lower electronic states, 3 runs (64 to 66 atoms): 12 to 139 s each on 16 vCPUs (AMD EPYC).", "r²SCAN+rVV10 single point on a slab in our DFT code, with a search for lower electronic states, 2 runs (64 to 66 atoms): 55 to 60 s each on 16 vCPUs (AMD EPYC).", "optB88-vdW single point on a slab in our DFT code, with a search for lower electronic states, 2 runs (64 to 66 atoms): 19 to 26 s each on 16 vCPUs (AMD EPYC).", "RPBE single point on a slab in our DFT code, with a search for lower electronic states, 2 runs (64 to 66 atoms): 16 to 20 s each on 16 vCPUs (AMD EPYC).", "searches for saddles and their ends with a learned potential, and not DFT (66 atoms): 15 s on one shared H100.", "rev-vdW-DF2 force constants of an adsorbate by finite differences in our DFT code (66 atoms): 101 s on 16 vCPUs (AMD EPYC)."]}